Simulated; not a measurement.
{"formula": "La2Pa2O7", "space_group": "Fd-3m", "property": "relaxed structure and formation energy", "method": {"name": "r²SCAN", "program": "dft", "known_error": "On compounds of Pa to Cm in our tests, with or without rVV10, it missed over 50 measured formation enthalpies by 0.07 to 0.08 eV per atom and 147 volumes by 2.2% on average. Its competing phases and elements may have used any of our builds. Put on one zero, their energies agreed within 0.13 meV per atom in nine of ten, but about one magnetic run in fifty ended in another state."}, "notes": ["A learned potential took the relaxation's first steps, and DFT finished it. No distortion of lower symmetry was looked for, except any that an order of spins or orbitals brings, so the crystal may be unstable against one.", "The values with spin–orbit coupling rest on a further run, with no atom moved. All the others leave it out. With Pa to Cm we haven't tested the coupling's effect on the formation energy against measurement, and it can differ much between functionals and between programs.", "The hull is built from a list of measured and predicted phases of these elements, in the same method. Most of those were relaxed by a learned potential and then loosely by DFT, which in a few left the potential's cell as it was.", "In our tests the cohesive energies of Th to Cm missed by up to 1 eV per atom.", "A label such as O1 counts that element's sites, in the structure's order.", "The formation energy is relative to double hcp La, tetragonal Pa and O₂ molecules.", "Our list of phases has no other structure of this formula, so none was compared.", "Few compounds of Pa have been made, so a missing competing phase is likelier than usual.", "Protactinium has no stable isotope, so this crystal is radioactive.", "Its two gaps alone don't show whether spin–orbit coupling has inverted the bands.", "Where empty 5f levels set the gap, that in r²SCAN can be far narrower than a hybrid functional's, and we haven't tested it against measurement.", "With spin–orbit coupling a gap in r²SCAN is usually too narrow, unless the bands are inverted, so it needn't be nearer the real one than the gap without."], "caution": "Some of these results are doubtful; see the notes after them.", "structure": {"origin_choice": 2, "cell": {"a": 11.115}, "sites": [["La", "16c", 0, 0, 0], ["Pa", "16d", 0.5, 0.5, 0.5], ["O", "8a", 0.125, 0.125, 0.125], ["O", "48f", 0.4001, 0.125, 0.125]], "relaxed_in": "r²SCAN", "before_relaxation": {"source": "a calculated one from the Alexandria database", "space_group": "Fd-3m", "origin_choice": 2, "cell": {"a": 11.151}, "sites": [["La", "16c", 0, 0, 0], ["Pa", "16d", 0.5, 0.5, 0.5], ["O", "8a", 0.125, 0.125, 0.125], ["O", "48f", 0.4002, 0.125, 0.125]]}}, "values": {"formation_energy_eV_per_atom": -3.822, "energy_above_hull_meV_per_atom": 0, "cohesive_energy_eV_per_atom": 7.5, "band_gap_eV": 0.43, "gap_is_direct": true, "least_direct_gap_eV": 0.43, "density_g_per_cm3": 8.24, "volume_Å3_per_atom": 15.61, "magnetic_order": "none", "formation_energy_with_spin_orbit_eV_per_atom": -3.84, "band_gap_with_spin_orbit_eV": 0.24, "least_direct_gap_with_spin_orbit_eV": 0.24, "dimensions_of_bonding": 3, "is_polar": false, "nearest_neighbours_Å": {"Pa–O": 2.26, "La–O": 2.41}, "neighbours": {"La": "8 O (2 at 2.41 and 6 at 2.58 Å) [LaO₈ cube]", "Pa": "6 O at 2.26 Å", "O1": "4 La at 2.41 Å", "O2": "2 Pa at 2.26 Å (121° apart) and 2 La at 2.58 Å"}, "shortest_distances_of_other_pairs_Å": {"La–La": 3.93, "La–Pa": 3.93, "Pa–Pa": 3.93}, "lowest_mixture_of_other_formulas": [{"formula": "LaPaO4", "space_group": "R-3m", "share_of_atoms": 0.873, "formation_energy_eV_per_atom": -3.987, "structure_is_by_analogy": true}, {"formula": "La2O3", "space_group": "P-3m1", "share_of_atoms": 0.091, "formation_energy_eV_per_atom": -3.683, "structure_is_from": "the Materials Project"}, {"formula": "Pa", "share_of_atoms": 0.036}], "energy_above_that_mixture_meV_per_atom": -8}, "notes_on_the_results": {"notes": ["With a gap as narrow as this crystal's, r²SCAN can put the wrong valley lowest, as it does in Ge.", "Through its 8 O, La shares edges with 6 La and 6 Pa. Through its 6 O, Pa shares edges with 6 La, and corners with 6 Pa (Pa–O–Pa 121°).", "The relaxed crystal is itself among the listed phases, one from Alexandria.", "No moments survive from a start with parallel spins.", "The band gap is direct, at Γ. The conduction bands are as low at L, to within 0.01 eV."]}, "run_times": {"relaxation_and_ground_state": ["The learned potential PET-MAD, first guess at the structure, which DFT may not use (22 atoms): 13 s on 4 vCPUs (AMD EPYC).", "r²SCAN single point, 4 runs (22 atoms): from 11 s (4×4×4 k-mesh) to 20 s (128 k-points) on 4 vCPUs (Intel Xeon), summing to 60 s.", "r²SCAN relaxation (22 atoms, 4×4×4 k-mesh, 5 steps): 4 s on 16 vCPUs (AMD EPYC).", "r²SCAN single point with band energies (22 atoms, 4×4×4 k-mesh, bands at 32 k-points): 5 s on 16 vCPUs (AMD EPYC).", "r²SCAN single point with band energies (22 atoms, 4×4×4 k-mesh, bands at 12 k-points): 17 s on 4 vCPUs (Intel Xeon).", "r²SCAN+SOC single point with band energies, 2 runs (22 atoms, 4×4×4 k-mesh): 9 s (bands at 8 k-points) and 61 s (with a search for the band edges over many further k-points) on 16 vCPUs.", "Together these used 27 vCPU-minutes."]}}